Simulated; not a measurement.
{"formula": "CrTiSe4", "space_group": "P2/m", "property": "magnetic ground state among collinear orders", "method": {"name": "r²SCAN+rVV10", "program": "dft", "known_error": "On metals of V to Ni other than oxides and halides in our tests, it told rightly whether a magnet has a net moment or is an antiferromagnet in 82 of 96, made strong magnets' net moments 14% too large on average, and gave moments to 13 of 22 that have no magnetic order. Its competing phases and elements may have used any of our builds. Put on one zero, their energies agreed within 0.13 meV per atom in nine of ten, but about one magnetic run in fifty ended in another state."}, "notes": ["The moments are spins alone, and a site's is that within a sphere whose radius is about 0.4 of its atom's shortest bond.", "A label such as Se1 counts that element's sites, in the structure's order.", "The polarisation is averaged over about 0.1 eV.", "Moments that are too large can reverse the polarisation's sign, as they do in iron.", "In our tests, without rVV10, r²SCAN made most magnetic metals' net moments too large, a few by over half. A weak moment can be several times too large, and even a large one may not be real.", "Without a U, r²SCAN+rVV10 can turn an insulating sulfide or selenide with moments into a metal, as r²SCAN did GaV₄S₈ in our tests, though most such metals had no gap in HSE06 either."], "caution": "Some of these results are doubtful; see the notes after them.", "values": {"magnetic_order": "ferromagnetic", "kind_of_order_is_decided_in_this_method": true, "net_moment_μB_per_formula_unit": 2.43, "magnetisation_T": 0.22, "site_moments_μB": {"Cr": 2.64, "Ti": 0.06, "Se1": -0.09, "Se2": -0.11}, "spin_polarisation_at_fermi_level_percent": 48, "list_of_orders": [{"order": "parallel spins", "energy_meV_per_magnetic_atom": 0}, {"order": "spins opposed in none of the Cr–Cr pairs at 3.51 Å, none at 5.93 Å and all at 6.59 Å", "energy_meV_per_magnetic_atom": 5.3}, {"order": "spins opposed in all of the Cr–Cr pairs at 3.51 Å, none at 5.93 Å and none at 6.59 Å", "energy_meV_per_magnetic_atom": 29}, {"order": "spins opposed in half of the Cr–Cr pairs at 3.51 Å, none at 5.93 Å and half at 6.59 Å", "energy_meV_per_magnetic_atom": 29}]}, "structure": {"cell": {"a": 5.936, "b": 3.517, "c": 6.569, "beta": 107.88}, "sites": [["Cr", "1a", 0, 0, 0], ["Ti", "1e", 0.5, 0.5, 0], ["Se", "2m", 0.2486, 0, 0.7532], ["Se", "2n", 0.242, 0.5, 0.242]], "relaxed_in": "r²SCAN+rVV10", "starting_structure": "a calculated one from the Alexandria database"}, "ground_state": {"method": "r²SCAN+rVV10", "program": "dft", "energy_above_hull_meV_per_atom": 35}, "notes_on_the_results": {"notes": ["By their coarse meshes of k-points, the list's energies can be several meV off.", "Another structure of this formula, one from Alexandria in space group P2/m too but with its atoms arranged differently, lies 10 meV per atom below the crystal.", "This is the lowest state found from 15 collinear starts. The list's distances and energies, per Cr, are from rougher runs with fewer k-points, on the structure relaxed from parallel spins. With the two compared states relaxed and with the full k-points, the best other state lies 4.7 meV per Cr higher. The list leaves out further states, from +31 up."]}}